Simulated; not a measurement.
{"formula": "ScCo2IrB", "space_group": "P4/mmm", "property": "optical response and colour of a metal", "method": {"name": "r²SCAN", "program": "dft", "known_error": "In our tests on 21 metals, its reflectance near 633 nm missed the measured one by 4 percentage points in the median, but by 19 to 28 in copper, TiN and AuAl₂, and in an earlier test by 38 in VN."}, "notes": ["The spectrum is that of independent particles, without local fields or spin–orbit coupling. The free electrons' damping isn't calculated, but taken as 0.1 eV. The transitions between bands are smeared by 0.1 eV, and their lifetimes, which would smooth peaks and dips, are left out.", "A reflectance is a flat surface's at normal incidence, and the colour is that of its mirror reflection in daylight. They and ε are means over polarisations. The film is free-standing and has that mean ε, and the sunlight is AM1.5G. The sphere is far smaller than the wavelength, and a value for a range is a mean over photon energy. The dip is the lowest clear local minimum from 390 to 750 nm, and its place is only rough.", "These are the figures of the magnetic order that is given, and can change much with that order. The plasma energy and colour can be far off if the moments are false.", "The lowest plasmon is taken as the first energy at which ε₁ rises through zero with an ε₂ under 2, or under 5 if that zero is sharp. The strongest peak of energy loss can lie far higher. Over 8 eV ε₁ often grazes zero, so the plasmon can be many eV wide, and another zero could have counted. Its energy hasn't been tested against measurement.", "The remaining notes are on the crystal's structure and ground state.", "r²SCAN puts the magnetic metals Cr, Fe and Co too low in energy beside many of their compounds, so one that has been made can seem unstable, most of all where that element is among its competing phases.", "r²SCAN can give a metal moments that are too large, or that the real one lacks, and can choose the wrong order."], "structure": {"cell": {"a": 3.926, "c": 4.059}, "sites": [["Sc", "1a", 0, 0, 0], ["Co", "2e", 0, 0.5, 0.5], ["Ir", "1c", 0.5, 0.5, 0], ["B", "1d", 0.5, 0.5, 0.5]], "relaxed_in": "r²SCAN", "starting_structure": "a calculated one from the Alexandria database"}, "values": {"unscreened_plasma_energy_of_free_electrons_eV": 2.96, "least_unscreened_plasma_energy_over_polarisations_eV": 2.5, "polarisation_of_plasmon_and_onset": "across c", "lowest_plasmon_eV": 15.28, "interband_onset_eV": null, "reflectance_percent": {"450 nm": 50, "550 nm": 49, "633 nm": 51, "650 nm": 51}, "permittivity_at_633_nm": {"ε1": 8.5, "ε2": 23}, "dip_in_reflectance": {"wavelength_nm": 420, "reflectance_percent": 46}, "interband_ε2": {"0.5 eV": 23, "0.75 eV": 26, "1 eV": 27, "1.25 eV": 20, "1.5 eV": 24, "2 eV": 23, "3 eV": 16, "5 eV": 9.0}, "colour_CIELAB": {"L*": 76, "a*": 2, "b*": 1, "C*": 2}, "sunlight_absorbed_by_an_opaque_piece_percent": 49, "daylight_through_a_10_nm_film_percent": 22, "width_of_hyperbolic_range_eV": 0.0, "absorption_of_a_small_sphere_in_water_um2_per_um3": {"400 to 700 nm": 12, "700 to 1350 nm": 4.3}, "mean_interband_ε2_from_800_to_2500_nm": 24}, "ground_state": {"method": "r²SCAN", "program": "dft", "energy_above_hull_meV_per_atom": 111, "magnetic_order": "antiferromagnetic"}, "notes_on_the_results": {"notes": ["The free electrons' plasma energy is 2.96 eV (3.2 across c and 2.5 along c). The plasmon is given for light polarised across c, where the crystal conducts best. That polarisation's ε₁ first rises through zero at 0.49 eV, but with an ε₂ of 31 that is too damped to count as a plasmon. The lowest zero that is sharp, or has little loss, is the plasmon at 15.28 eV.", "Up to 8 eV, the mean ε₂ of the transitions between bands has local peaks of 28 at 0.9 eV and 24 at 1.6 eV. For light polarised across c, the ε₂ of the transitions between bands is already over 1 at 0.3 eV, the lowest energy that is looked at, so no onset is given. A clear window, in which it stays under 1 just above the plasmon, is looked for only where the plasmon lies under 5 eV.", "At 633 nm, depending on the polarisation, it reflects 49% across c and 55% along c, a contrast of 6 points.", "The absorption of a small sphere of it in water has no strong, clear peak between 0.5 and 5 eV, but rises to 60 μm² per μm³ by 5 eV. The sphere's plasmon needs ε₁ near −3.5 and a small ε₂.", "From 6.45 eV to 7.78 eV, ε₁ is negative for one polarisation and positive for another, and that is the widest of several such stretches. But to count as hyperbolic it has to be larger in size than ε₂ in both, and no such range is 0.05 eV wide. Within that stretch it comes nearest at 6.96 eV, where ε is 1.4 + 6.1i across c and −1.5 + 7.0i along c."]}, "run_times": {"this_property": ["r²SCAN single point with independent-particle optics (10 atoms, 726 k-points, 363-point k-mesh for the optics, 148 bands, k·p interpolation between the k-points, spin-polarised): 5.0 min on 4 vCPUs (Intel Xeon)."]}}